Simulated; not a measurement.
{"formula": "Hf3NiRh2Al3", "space_group": "P-62m", "property": "plasma frequency and Fermi velocity", "method": {"name": "r²SCAN", "program": "The DFT code and BoltzTraP2 26.3.1", "known_error": "In our tests on 28 metals, its plasma frequencies missed the measured ones by 13% in the median and were mostly too high, most of all in the magnets Fe and FeSn, at 1.7 and 2.6 times the measured."}, "notes": ["BoltzTraP2 interpolated the bands from 740 irreducible k-points. The sums over the Fermi surface are at 300 K, without spin–orbit coupling. The plasma frequency is Drude's, unscreened. All electrons are taken to have one mean free path λ, which isn't calculated. Correlations that make electrons heavier are left out."], "structure": {"cell": {"a": 7.132, "c": 3.339}, "sites": [["Hf", "3f", 0.4016, 0, 0], ["Ni", "1a", 0, 0, 0], ["Rh", "2d", "1/3", "2/3", 0.5], ["Al", "3g", 0.7513, 0, 0.5]], "relaxed_in": "r²SCAN", "starting_structure": "a calculated one from the Open Quantum Materials Database"}, "values": {"plasma_frequency_eV": 3.28, "rms_fermi_velocity_1e5_m_per_s": 3.32, "resistivity_times_mean_free_path_1e-16_ohm_m2": 18.5, "lowest_plasma_frequency_eV": 1.9, "highest_plasma_frequency_eV": 5.0, "resistivity_times_mean_free_path_along_best_axis_1e-16_ohm_m2": 8.67, "resistivity_times_mean_free_path_along_worst_axis_1e-16_ohm_m2": 42.6}, "ground_state": {"method": "r²SCAN", "program": "dft", "energy_above_hull_meV_per_atom": 0, "magnetic_order": "none"}, "notes_on_the_results": {"notes": ["The plasma frequency is 1.90 eV in the ab plane and 5.00 along c, with a root mean square of 3.28. On their own k-mesh, these sums have 0.61 states per eV and atom at the Fermi level.", "The resistivity times λ is 42.6 × 10⁻¹⁶ Ω m² in the ab plane and 8.67 along c, with a harmonic mean of 18.5."]}, "run_times": {"this_property": ["r²SCAN single point with band energies, 2 runs (9 atoms, 432 k-points): 29 s (bands at 64 k-points) and 39 s (bands at 132 k-points) on 4 vCPUs (AMD EPYC).", "r²SCAN single point with band energies, 5 runs (9 atoms, 432 k-points): from 17 s (bands at 320 k-points) to 26 s (bands at 740 k-points) on 16 vCPUs (AMD EPYC), summing to 1.7 min.", "BoltzTraP2, band interpolation and Boltzmann transport, 4 runs (9 atoms, 6 bands): from 4 s (64 irreducible k-points) to 7 s (740 irreducible k-points) on 4 vCPUs (Intel Xeon), summing to 19 s.", "Together these used 33 vCPU-minutes."]}}